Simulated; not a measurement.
{"formula": "C5H2S4", "space_group": "P2_12_12_1", "property": "band gap", "method": {"name": "HSE06, without phonons or spin–orbit coupling, but for the values that name the coupling", "program": "dft", "known_error": ""}, "notes": ["HSE06's band edges were sought on its k-mesh, at points where the ground state's bands lie at or near their edges, and where its own levels pointed to a narrower gap. So a place that symmetry doesn't fix is usually taken from those bands, and is only rough.", "Coordinates of k are in the reciprocal axes of the conventional cell."], "values": {"band_gap_eV": 2.45, "gap_type": "indirect", "valence_top_at": "zone-boundary point k = (0, 0, 0.5)", "conduction_bottom_at": "near k = (0.46, 0, 0)", "least_direct_gap_eV": 2.82, "least_direct_gap_at": "near k = (0.12, 0, 0)", "band_gap_with_spin_orbit_eV": 2.45}, "structure": {"cell": {"a": 3.861, "b": 9.185, "c": 18.895}, "sites": [["C", "4a", -0.0013, 0.0816, 0.0813], ["C", "4a", 0.0938, 0.4688, 0.4622], ["C", "4a", 0.1416, 0.0336, 0.147], ["C", "4a", 0.1511, 0.8852, 0.153], ["C", "4a", 0.1699, 0.3164, 0.1501], ["H", "4a", 0.2016, 0.4718, 0.5149], ["H", "4a", 0.2446, 0.8202, 0.1965], ["S", "4a", -0.0114, 0.8057, 0.0782], ["S", "4a", 0.0289, 0.7693, 0.4293], ["S", "4a", 0.223, 0.8296, 0.7042], ["S", "4a", 0.2473, 0.5141, 0.6721]], "relaxed_in": "r²SCAN+rVV10", "starting_structure": "a measured one from the Crystallography Open Database"}, "ground_state": {"method": "r²SCAN+rVV10", "program": "dft", "energy_above_hull_meV_per_atom": 247, "band_gap_eV": 1.84, "magnetic_order": "none"}, "notes_on_the_results": {"notes": ["Spin–orbit coupling doesn't change the gap in r²SCAN on this structure, and so is taken not to change HSE06's."]}, "run_times": {"this_property": ["HSE06 single point with band energies (44 atoms, 18 k-points, bands at 8 k-points): 62 s on 32 vCPUs (Intel Xeon).", "r²SCAN single point (44 atoms, 16 k-points): 19 s on 4 vCPUs (AMD EPYC).", "r²SCAN single point (44 atoms, 64 k-points): 34 s on 16 vCPUs (Intel Xeon).", "r²SCAN single point with band energies, 3 runs (44 atoms, 16 k-points): from 10 s (bands at 15 k-points) to 38 s (bands at 42 k-points) on 16 vCPUs, summing to 63 s.", "r²SCAN+SOC single point with band energies (44 atoms, 16 k-points, with a search for the band edges over many further k-points): 4.0 min on 16 vCPUs (Intel Xeon).", "Together these used 2.1 vCPU-hours.", "Of these, the runs added for a study of the band edges with spin–orbit coupling (methods run: r²SCAN, r²SCAN+SOC) used 91 vCPU-minutes.", "A calculation may also rest on runs that weren't added for it."]}}